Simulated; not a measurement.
{"formula": "Sc6Rh5Ir", "space_group": "Cmmm", "property": "Mössbauer parameters", "of": {"nucleus": "193Ir"}, "method": {"name": "r²SCAN", "program": "dft", "known_error": "These runs use's own PAW data, which differ from the ground state's."}, "notes": ["Spin–orbit coupling is left out, which can move the gradients at and beside Ir. In our tests it moved some heavy elements' by next to nothing, and Bi's in Bi₂Se₃ by over half."], "structure": {"cell": {"a": 4.541, "b": 13.623, "c": 6.419}, "sites": [["Sc", "4k", 0, 0, 0.2503], ["Sc", "8n", 0, 0.3335, 0.25], ["Rh", "2b", 0.5, 0, 0], ["Rh", "4i", 0, 0.1667, 0], ["Rh", "4j", 0, 0.1671, 0.5], ["Ir", "2c", 0.5, 0, 0.5]], "relaxed_in": "r²SCAN", "starting_structure": "a calculated one from the Alexandria database"}, "values": {"sites": {"Ir": {"isomer_shift_mm_per_s": 1.44, "quadrupole_splitting_mm_per_s": -0.06, "Vzz_1e21_V_per_m2": -0.39, "asymmetry": 0.04, "Vzz_axis": "along a"}}}, "ground_state": {"method": "r²SCAN", "program": "dft", "energy_above_hull_meV_per_atom": 2, "magnetic_order": "none"}, "notes_on_the_results": {"notes": ["The parameters are for atoms at rest. Velocities are for the γ ray of 73 keV. The splitting has the sign of eQVzz, for the ground level's tabulated quadrupole moment Q of +751 mb (Stone, IAEA, INDC(NDS)-0833, 2021).", "By Löwdin's projections in the DFT code, Ir's d orbitals hold 8.14 electrons, and dxy + dx²−y² − (dxz + dyz)/2 − dz² is −0.01, with z along the axis of Vzz. These counts move charge from anions to cations, so they compare only between sites with like neighbours, and to about 0.03 electron. A positive imbalance makes Vzz more positive, but uneven p orbitals, which aren't counted, often outweigh it.", "The isomer shift is against Ir metal, from the density at the nucleus by a straight line that is fitted to the measured shifts of 7 sites. So few sites make the known error itself unsure, and five of them are complex ions, which we calculated in salts of our own choice."]}, "run_times": {"this_property": ["r²SCAN single point with electric field gradients (12 atoms, 960 k-points): 2.4 min on 4 vCPUs (Intel Xeon).", "r²SCAN single point with electric field gradients on a coarser k-mesh as a check (12 atoms, 432 k-points): 41 s on 4 vCPUs (Intel Xeon).", "r²SCAN single point (12 atoms, 432 k-points): 42 s on 4 vCPUs (AMD EPYC).", "Together these used 15 vCPU-minutes."]}}